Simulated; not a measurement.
{"formula": "RbSb4F13", "space_group": "I4/m", "property": "refractive index and optical absorption", "method": {"name": "r²SCAN+rVV10 by independent particles, moved to HSE06's gap, without excitons, local fields, phonons or spin–orbit coupling", "program": "dft", "known_error": "In our tests on 54 crystals with direct gaps over 1.2 eV, it missed the refractive index measured below the gap by 3% on average, while Abbe numbers were about a quarter too high, and absorption near the edge was often only half the measured."}, "notes": ["Local fields would lower the index and the absorption most for light polarised perpendicular to its chains. If p, d or f levels of Sb form a band edge, spin–orbit coupling mixes them, which can brighten a weak or forbidden transition, though not one that parity forbids, and can shrink the spread between polarisations.", "The onsets rest on HSE06's gap, which is too narrow in such halides, and leave out excitons, which lower a real edge and so take back part of that error. In our tests on five, that gap lay from 1.5 eV under the measured edge of absorption to 0.3 above it.", "Coordinates of k are in the reciprocal axes of the conventional cell.", "The remaining notes are on the crystal's structure and ground state.", "The gap of a halide in r²SCAN+rVV10 is typically 25 to 35% too narrow, by our tests."], "caution": "The crystal's structure or ground state is in some doubt; see the notes after the results.", "values": {"refractive_index_at_long_wavelengths": 1.66, "electronic_permittivity": 2.77, "refractive_index_at_589_nm": 1.69, "refractive_index_at_589_nm_by_polarisation": {"across c": 1.68, "along c": 1.7}, "birefringence_at_long_wavelengths": 0.015, "birefringence_at_589_nm": 0.016, "abbe_number": 40, "onset_of_direct_absorption_at_1_per_μm_eV": 6.2, "onset_above_band_gap_eV": 0.11, "onset_of_direct_absorption_at_10_per_μm_eV": 6.48, "direct_absorption_at_589_nm_per_μm": 0, "efficiency_of_an_ideal_solar_cell_0.5_μm_thick_by_direct_absorption_percent": 0.0}, "structure": {"cell": {"a": 9.95, "c": 5.753}, "sites": [["Rb", "2a", 0, 0, 0], ["Sb", "8h", 0.2233, 0.4976, 0], ["F", "2b", 0, 0, 0.5], ["F", "8h", 0.0654, 0.6178, 0], ["F", "16i", 0.1151, 0.2087, 0.2596]], "relaxed_in": "r²SCAN+rVV10", "starting_structure": "a calculated one from the Materials Cloud three-dimensional crystals database, as copied in the data set Massive Atomic Diversity"}, "ground_state": {"method": "r²SCAN+rVV10", "program": "dft", "energy_above_hull_meV_per_atom": 71, "magnetic_order": "none"}, "notes_on_the_results": {"notes": ["Every transition is moved up by 0.93 eV, which makes the least direct gap 6.20 eV, as in HSE06. The band gap in HSE06 is 6.09 eV, and without phonons nothing is absorbed between the two.", "The transition across r²SCAN+rVV10's least direct gap, at a point near k = (0.09, 0.08, 0.49), is weak: its Kane energy 2|p|²/m is 0.19 eV, as a mean over polarisations (0.28 across c and 0.00 along c). The first transition at that point whose mean Kane energy is 1 eV or more lies 0.60 eV higher.", "Some polarisation reaches 1 per μm at 6.20 eV, and at 6.48 eV all of them do, a spread of 0.28 eV. By axis, it is first reached at 6.20 eV across c and 6.48 eV along c.", "Up to 13 eV, the mean ε₂, smoothed, has peaks of 4.1 at 7.4 eV, 3.7 at 7.8 eV, 2.5 at 9.2 eV and 3.1 at 10.2 eV.", "The remaining notes are on the crystal's structure and ground state.", "The crystal lies 71 meV per atom above another structure of this formula, one built by analogy with a form of KSb₄F₁₃, in space group I-4."]}, "run_times": {"this_property": ["HSE06 single point with band energies (18 atoms, 24 k-points, bands at 3 k-points): 16 s on 16 vCPUs (AMD EPYC).", "r²SCAN+rVV10 single point with independent-particle optics, 2 runs (18 atoms, 81 k-points): 30 s (1 k-point for the optics, 37 empty bands) and 6.8 min (59 empty bands) on 4 vCPUs (AMD EPYC).", "Together these used 34 vCPU-minutes."]}}